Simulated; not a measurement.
{"formula": "Cs2AgF4", "space_group": "I4/mmm", "property": "phonon spectrum", "method": {"name": "harmonic phonons by finite displacements in r²SCAN", "program": "Our DFT code for the forces and phonopy 4.13 for the interpolation, with our own scripts for the force constants and sums", "known_error": "In our tests of r²SCAN, 11 of 136 crystals with a measured structure had an imaginary mode, and in 7 crystals whose lowest mode was at 20i to 73i cm⁻¹, VASP's lay within 9 cm⁻¹ of it."}, "notes": ["The force constants are from frozen waves at 4 distinct wavevectors, on a superlattice that is at least 9 Å across.", "The electrons are smeared by 0.15 eV, which weakens any anomaly that comes from the Fermi surface.", "The zone's boundary is listed only where a wave doubles the cell.", "The k-points can move a metal's low modes far: in our tests a denser mesh raised one by half in one metal, and made a large imaginary one real in another.", "The spectrum is that of this magnetic state, and weak moments that the real metal lacks could hide an instability.", "The dispersion's lines are in the reciprocal axes of the conventional cell, and run from Γ up to the wave that doubles the primitive cell. A point with * is interpolated, which is least sure for the lowest branches, and can make a real mode imaginary. On a superlattice under 10 Å across, a low mode with * can be off by half or more, as one was in our test of HfVGe.", "A negative frequency is an imaginary one.", "Wavevectors q are in the reciprocal axes of the conventional cell.", "The remaining notes are on the crystal's structure and ground state.", "A real form can lie above another if it is made at high pressure or temperature. DFT can also misrank two forms, as r²SCAN puts rutile above anatase, and hcp Co above bcc.", "Without a U, r²SCAN can turn an insulating oxide or halide with moments into a metal.", "r²SCAN can give a metal moments that are too large, or that the real one lacks, and can choose the wrong order."], "caution": "Some of these results are doubtful; see the notes after them.", "structure": {"cell": {"a": 4.501, "c": 14.425}, "sites": [["Cs", "4e", 0, 0, 0.3564], ["Ag", "2a", 0, 0, 0], ["F", "4c", 0, 0.5, 0], ["F", "4e", 0, 0, 0.1485]], "relaxed_in": "r²SCAN", "starting_structure": "a calculated one from the Materials Project"}, "values": {"has_imaginary_modes": null, "most_imaginary_frequency_cm-1": null, "most_imaginary_at": null, "highest_frequency_cm-1": null, "optical_frequencies_at_gamma_cm-1": null, "frequencies_at_zone_boundary_cm-1": null, "dispersion_cm-1": null, "density_of_states": null, "mean_frequency_cm-1": null, "zero_point_energy_meV_per_atom": null, "vibrational_entropy_J_per_K_mol_atoms": null, "isochoric_heat_capacity_J_per_K_mol_atoms": null}, "ground_state": {"method": "r²SCAN", "program": "our DFT code", "energy_above_hull_meV_per_atom": 12, "magnetic_order": "ferromagnetic", "kind_of_order_is_decided_in_this_method": false}, "notes_on_the_results": {"notes": ["The imaginary modes weren't calculated again with more k-points, although too few can make one where the bands are steep.", "There are imaginary modes at 1 of the 4 wavevectors that were calculated. The lowest calculated mode is 412i cm⁻¹ at q = (1/2, 1/2, 0). It has 100% of its kinetic energy on F, and moves the atoms mostly perpendicular to c. F moves furthest. So in r²SCAN the crystal would distort at 0 K, but that functional can invent such a mode in a magnetic metal. In our test it gave a stable ferromagnet (hcp Co) a mode of about 250i cm⁻¹ in two codes, where PBEsol has a real one at 266 cm⁻¹. Only one calculated wavevector has an imaginary mode, and a large one, as in that test. So it may well be invented, and no number here counts as a value.", "The sums over the modes don't count as values, since they need every mode to be real. With every imaginary mode, which is 4.0% of all, taken as a real one of the same size, the sums over the zone give a mean frequency of 151 cm⁻¹, a zero-point energy of 28.0 meV per atom, and at 298 K an entropy of 38.6 and a heat capacity of 23.5 J/(K·mol of atoms).", "It's calculated as a metal, without LO–TO splitting, so if the real crystal has a gap, the top of each band of modes may be too low.", "The forces are those of its calculated ferromagnetic order at 0 K.", "The remaining notes are on the crystal's structure and ground state.", "The crystal lies 12 meV per atom above another structure of this formula, one from the Materials Project in space group Cmce.", "The magnetic order is undecided, since the lowest states are too close to rank with confidence.", "The Ag ions lie on a symmetry axis and, by a rough count from the net moment, may have their d level partly filled, and no run started from a Jahn–Teller distortion that alternates from ion to ion. So r²SCAN could have missed a gap that needs such a distortion, or an order of the orbitals or charges."]}, "run_times": {"this_property": ["Our DFT code, r²SCAN single point (7 atoms, 800 k-points, spin-polarised): 27 s on 4 vCPUs (AMD EPYC).", "Our DFT code, r²SCAN single point, 24 runs (spin-polarised): from 26 s (7 atoms, 800 k-points) to 85 s (14 atoms, 400 k-points) on 16 vCPUs, summing to 20 min.", "phonopy, phonon spectrum and thermal properties from given force constants (7 atoms): 2 s on 4 vCPUs (AMD EPYC).", "phonopy, phonon density of states from given force constants (7 atoms): 2 s on 4 vCPUs (AMD EPYC).", "phonopy, phonon dispersion from given force constants (7 atoms): 2 s on 4 vCPUs (AMD EPYC).", "Together these used 5.4 vCPU-hours."]}}